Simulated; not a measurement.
{"formula": "CuFe2O4", "space_group": "Imma", "property": "the electronic and static permittivities, Born charges and optical vibrations at Γ", "method": {"name": "the dielectric response, starting from the crystal as relaxed in r²SCAN+D4", "program": "our DFT code", "run_in": "r²SCAN+D4, with HSE06's ε∞", "as_run": ["Our DFT code calculated the vibrations at Γ and the Born charges in r²SCAN+D4, from the forces and the Berry phases with atoms moved, for the relaxed crystal, in its magnetic order. Perturbation theory here doesn't take that functional with spin, so the electronic permittivity is HSE06's, on the same structure. In our tests HSE06's electronic permittivity was 5% below the measured one in MnO, and 7 to 25% below PBEsol+U's in four oxides."], "by_quantity": ["birefringence: HSE06, on the structure from r²SCAN+D4, of the electrons alone, at long wavelengths; in size", "electronic permittivity: HSE06, on the structure from r²SCAN+D4", "refractive index: HSE06, on the structure from r²SCAN+D4, of the electrons alone, at long wavelengths"], "in_general": "Perturbation theory gives the electronic permittivity and, except in most magnets, the Born charges. Where it can't take the ground state's functional, another stands in. Harmonic vibrations give the ions' part. Against measurements, r²SCAN's electronic permittivity was typically 5% off (HSE06's 2%), at worst 31% high or 66% low, and the top frequency 3%. Across 120 crystals, r²SCAN's static permittivity was typically 4% off below 20, and 21% above. Our DFT code gives the electrons' response and force constants. A repeat uses VASP. Our own scripts take slopes where runs give only forces or Berry phases, impose symmetry and sum rules, find the modes, and apply Gonze and Lee's formulas.", "caveats": ["CuFe₂O₄ is a mostly inverse spinel, cubic when quenched and tetragonal when cooled slowly, with Cu and Fe mixed on the octahedral sites. This is an ordered model of the wholly inverse one, in Imma."]}, "notes": ["Our DFT code calculated the vibrations at Γ and the Born charges in r²SCAN+D4, from the forces and the Berry phases with atoms moved, for the relaxed crystal, in its magnetic order. Perturbation theory here doesn't take that functional with spin, so the electronic permittivity is HSE06's, on the same structure. In our tests HSE06's electronic permittivity was 5% below the measured one in MnO, and 7 to 25% below PBEsol+U's in four oxides."], "values": {"electronic_permittivity": "5.46 (in HSE06, on the structure from r²SCAN+D4)", "static_permittivity": 18.9, "refractive_index": "2.336 (in HSE06, on the structure from r²SCAN+D4)", "birefringence": "0.155 (in HSE06, on the structure from r²SCAN+D4)", "lowest_optical_vibration_at_Γ_in_cm⁻¹": "108 (in r²SCAN+D4)", "highest_vibration_at_Γ_without_the_longitudinal_shift_in_cm⁻¹": "669 (in r²SCAN+D4)", "highest_vibration_at_Γ_with_the_longitudinal_shift_in_cm⁻¹": 729}, "structure": {"cell": {"a": 5.796, "b": 5.725, "c": 8.859}, "sites": [["Cu", "4a", 0, 0, 0], ["Fe", "4c", 0.25, 0.25, 0.25], ["Fe", "4e", 0, 0.25, 0.6105], ["O", "8h", 0, 0.0133, 0.267], ["O", "8i", 0.2318, 0.25, 0.0127]], "relaxed_in": "r²SCAN+D4", "starting_structure": "a guess, made by putting its elements into the structure of NiFe2O4 from the Materials Project"}, "notes_on_the_results": {"notes": ["Electronic permittivity ε∞, with the ions held: 5.63 along a, 5.73 along b and 5.01 along c, with a mean of 5.46. Well below the gap and above the vibrations, the mean gives a refractive index of 2.336, and the birefringence is 0.155.", "Born charges in e, as means over directions: Cu +1.93 (principal values +1.29, +2.01 and +2.50), Fe1 +4.31 (principal values +3.70, +3.84 and +5.38), Fe2 +3.36, O1 −2.64 (principal values −3.73, −2.71 and −1.47), O2 −2.16 (principal values −3.07, −1.76 and −1.66).", "Static permittivity, with the ions free and the cell held: 25.3 along a, 12.9 along b and 18.6 along c, with a mean of 18.9. Of the 13.4 that the ions add to the mean, 3.50 comes from the vibration at 276 cm⁻¹ (kinetic energy 65% O, 18% Cu and 17% Fe), 2.61 from that at 257 cm⁻¹ (60% O, 26% Fe and 14% Cu) and 1.19 from that at 196 cm⁻¹ (73% Fe and 18% Cu). The lowest vibration that adds 0.1 or more is at 115 cm⁻¹ (82% Fe and 15% Cu), and adds 0.88. The polar vibrations' mean frequency, weighted by what each adds and taken over inverse squares, is 238 cm⁻¹.", "Optical vibrations at Γ, without the longitudinal shift, run from 108 to 669 cm⁻¹, and number 39. The lowest one's kinetic energy is 81% Cu and 14% Fe, and the highest one's 99% O. With the field that a long polar wave brings, the highest frequency in any direction is 729 cm⁻¹, and that vibration's kinetic energy is 78% O and 20% Fe.", "For comparison, the crystal was relaxed again and calculated wholly in PBEsol, with a U of 7 eV on Cu and 3.5 eV on Fe, without dispersion forces. Its volume there is 0.3% larger. That gives a mean electronic permittivity of 7.59 and a static one of 17.6, with the lowest vibration at 105 cm⁻¹."]}, "run_times": {"this_calculation": ["Our DFT code, r²SCAN+D4 finite-difference Γ-point phonons with their ground state (14 atoms, 245 k-points, spin-polarised): 9.2 min on 16 vCPUs (Intel Xeon).", "Our DFT code, r²SCAN+D4 single point with Berry-phase polarisation, 16 runs (14 atoms, 7×7×7 k-mesh, spin-polarised): 41 s to 3.4 min each on 16 vCPUs, summing to 27 min.", "Our DFT code, HSE06 single point (14 atoms, 72 k-points, spin-polarised): 39 s on 16 vCPUs (Intel Xeon).", "Our DFT code, HSE06 DFPT permittivity and Born charges with their ground state (14 atoms, 72 k-points, spin-polarised): 3.3 h on 32 vCPUs (AMD EPYC).", "Our DFT code, PBEsol+U single point, 5 runs (14 atoms, spin-polarised): from 4 s (48 k-points, light settings) to 24 s (245 k-points) on 4 vCPUs, summing to 53 s.", "Our DFT code, PBEsol+U search for the lowest filling of the orbitals, 2 runs (14 atoms, 16 k-points, spin-polarised, light settings): 6 to 8 s each on 4 vCPUs (Intel Xeon).", "Our DFT code, PBEsol+U relaxation (14 atoms, 72 k-points, spin-polarised, 6 steps): 21 s on 4 vCPUs (Intel Xeon).", "Our DFT code, PBEsol+U single point with band energies (14 atoms, 245 k-points, bands at 94 k-points, spin-polarised): 16 s on 16 vCPUs (AMD EPYC).", "Our DFT code, PBEsol+U single point with band energies, 2 runs (14 atoms, 245 k-points, spin-polarised): 12 s (bands at 15 k-points) and 16 s (bands at 12 k-points) on 4 vCPUs (AMD EPYC).", "Our DFT code, PBEsol+U DFPT Γ-point phonons, permittivity and Born charges with their ground state (14 atoms, 5×5×5 k-mesh, 6×6×6 k-mesh for the field's response in a reduced basis, spin-polarised): 22 min on 16 vCPUs (Intel Xeon).", "Together these used 122 vCPU-hours."]}}